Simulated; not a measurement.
{"formula": "VFe14Zn", "space_group": "Cmmm", "property": "relaxed structure and formation energy", "method": {"name": "r²SCAN", "program": "dft", "known_error": "On magnetic metals in our tests, it missed measured formation enthalpies by 0.08 eV per atom and volumes by 2% on average. Its competing phases and elements may have used any of our builds. Put on one zero, their energies agreed within 0.13 meV per atom in nine of ten, but about one magnetic run in fifty ended in another state."}, "notes": ["A learned potential took the relaxation's first steps, and DFT finished it. No distortion of lower symmetry was looked for, except any that an order of spins or orbitals brings, so the crystal may be unstable against one.", "The hull is built from a list of measured and predicted phases of these elements, in the same method. Most of those were relaxed by a learned potential and then loosely by DFT, which in a few left the potential's cell as it was.", "In our tests the cohesive energies of 22 transition metals missed by 0.4 eV per atom on average, and a compound carries its elements' errors in proportion.", "The states at the Fermi level are averaged over about 0.1 eV.", "A label such as Fe1 counts that element's sites, in the structure's order.", "The formation energy is relative to bcc V, ferromagnetic bcc Fe and hcp Zn.", "Our list of phases has no other structure of this formula, so none was compared.", "r²SCAN puts the magnetic metals Cr, Fe and Co too low in energy beside many of their compounds, so one that has been made can seem unstable, most of all where that element is among its competing phases. In our tests, the formation energies of CoSb, Co₂P, Zr₂Co, HfCo₂, FeGe, FeSi and Cr₃Si lay about 0.1 to 0.2 eV per atom above measured ones, but those of Pt's alloys with Cr or Fe (CrPt₃, FePt, FePt₃ and Fe₃Pt) lay about as far below.", "r²SCAN can give a metal moments that are too large, or that the real one lacks, and can choose the wrong order."], "structure": {"cell": {"a": 5.815, "b": 8.082, "c": 8.078}, "sites": [["V", "2a", 0, 0, 0], ["Fe", "2c", 0.5, 0, 0.5], ["Fe", "2d", 0, 0, 0.5], ["Fe", "4e", 0.25, 0.25, 0], ["Fe", "4f", 0.25, 0.25, 0.5], ["Fe", "8n", 0, 0.2518, 0.2504], ["Fe", "8o", 0.248, 0, 0.2536], ["Zn", "2b", 0.5, 0, 0]], "relaxed_in": "r²SCAN", "before_relaxation": {"source": "a calculated one from the Alexandria database", "space_group": "Cmmm", "cell": {"a": 5.722, "b": 8.076, "c": 8.08}, "sites": [["V", "2a", 0, 0, 0], ["Fe", "2c", 0.5, 0, 0.5], ["Fe", "2d", 0, 0, 0.5], ["Fe", "4e", 0.25, 0.25, 0], ["Fe", "4f", 0.25, 0.25, 0.5], ["Fe", "8n", 0, 0.252, 0.2499], ["Fe", "8o", 0.2473, 0, 0.2535], ["Zn", "2b", 0.5, 0, 0]]}}, "values": {"formation_energy_eV_per_atom": -0.028, "energy_above_hull_meV_per_atom": 15, "cohesive_energy_eV_per_atom": 4.49, "band_gap_eV": 0.0, "states_at_fermi_level_per_eV_per_atom": 0.48, "unenhanced_sommerfeld_coefficient_mJ_per_K2_per_mol_of_atoms": 1.12, "density_g_per_cm3": 7.86, "volume_Å3_per_atom": 11.86, "magnetic_order": "ferrimagnetic", "kind_of_order_is_decided_in_this_method": true, "net_moment_μB_per_formula_unit": 33.53, "dimensions_of_bonding": 3, "is_polar": false, "nearest_neighbours_Å": {"Fe–Fe": 2.46, "Fe–Zn": 2.49, "V–Fe": 2.49}, "neighbours": {"V": "12 Fe (4 at 2.49, 4 at 2.51 and 4 at 2.87 Å) and 2 Zn at 2.91 Å", "Fe1, Fe2 and Fe4": "14 Fe (8 at 2.46 to 2.49 and 6 at 2.84 to 2.91 Å)", "Fe3": "2 V at 2.49 Å, 2 Zn at 2.49 Å and 10 Fe (4 at 2.49, 4 at 2.88 and 2 at 2.91 Å)", "Fe5": "12 Fe (8 at 2.48 to 2.49 and 4 at 2.84 to 2.91 Å), 1 Zn at 2.85 Å and 1 V at 2.87 Å", "Fe6": "12 Fe (6 at 2.46 to 2.49 and 6 at 2.84 to 2.93 Å), 1 V at 2.51 Å and 1 Zn at 2.52 Å", "Zn": "12 Fe (4 at 2.49, 4 at 2.52 and 4 at 2.85 Å) and 2 V at 2.91 Å"}, "lowest_mixture_of_other_formulas": [{"formula": "VFe7", "space_group": "I4/mmm", "share_of_atoms": 0.5, "formation_energy_eV_per_atom": -0.08, "structure_is_from": "our own calculations"}, {"formula": "Fe", "share_of_atoms": 0.41}, {"formula": "Fe4Zn9", "space_group": "I-43m", "share_of_atoms": 0.09, "formation_energy_eV_per_atom": -0.031, "structure_is_from": "the Materials Project"}], "energy_above_that_mixture_meV_per_atom": 15}, "run_times": {"relaxation_and_ground_state": ["The learned potential PET-OMat, first guess at the structure, which DFT may not use (16 atoms): 8 s on 4 vCPUs (AMD EPYC).", "r²SCAN single point (16 atoms, 48 k-points, spin-polarised): 85 s on 4 vCPUs (Intel Xeon).", "r²SCAN single point, 2 runs (16 atoms, 256 k-points, spin-polarised, light settings): 91 s to 1.9 min each on 16 vCPUs (Intel Xeon).", "r²SCAN relaxation, 3 runs (16 atoms, spin-polarised): from 56 s (240 k-points, 6 steps) to 88 s (216 k-points, 5 steps) on 16 vCPUs (Intel Xeon), summing to 3.8 min.", "r²SCAN single point (16 atoms, 256 k-points, light settings): 29 s on 4 vCPUs (Intel Xeon).", "r²SCAN single point, 88 runs (16 atoms, spin-polarised): from 16 s to 3.1 min (both of those: 256 k-points, light settings) on 16 vCPUs, summing to 61 min.", "r²SCAN single point with band energies (16 atoms, 1,152 k-points, bands at 193 k-points, spin-polarised): 1.8 min on 16 vCPUs (Intel Xeon).", "Together these used 19 vCPU-hours."]}}